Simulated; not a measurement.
{"formula": "ErNiB4", "space_group": "I4/mmm", "property": "orbital make-up of the electronic states", "method": {"name": "r²SCAN, with Löwdin's projections of the states", "program": "our DFT code", "known_error": "In our tests on 61 crystals, our DFT code and VASP agreed within 0.05 eV on a centre and 1 point on a share nine times in ten, but another choice of orbitals often changes a share by 10 to 60% of itself, and typically moves a centre by 0.1 eV, or by 0.3 for an early metal's d and 0.7 for a metal's p."}, "notes": ["Our DFT code projects the states on free atoms' orbitals, made orthogonal by Löwdin's method, and our own script averages over energy, so counts and shares are approximate.", "A shell's centre is the mean energy of the middle 80% of its filled states, over all its element's atoms, and its marks are the means around their 10% and 90% points. Its count includes its share of the bonds, so a formally empty shell has one too.", "Energies are from the Fermi level, and states are counted down to −12 eV, or −17 for Er 5d and B 2p. A shell may have gaps between its marks, so its centre is a mean and needn't be a level. Weight in a distant band can pull a mark far out, and the centre too.", "Densities of states are of both spins, and are converged to about 5%, except beside narrow peaks and in dips. Those at the Fermi level are averaged over about 0.1 eV, so beside a steep edge they take in its tail.", "The rest of the states lies in shells that aren't named, such as most elements' outer s, or in no orbital, as between the atoms. Most metals' empty p shells aren't projected on, so their neighbours' counts and shares take in part of that weight.", "The d shell of Er is wide enough to take in part of the neighbours' states, so its weight in the filled states and at the Fermi level can be too high.", "The remaining notes are on the crystal's structure and ground state.", "Er is calculated as trivalent, with its 4f electrons held in the core, so their moment and levels are left out. Its PAW file is pslibrary's, regenerated with an added f projector that was set by agreement with VASP."], "caution": "The crystal's structure or ground state is in some doubt; see the notes after the results.", "structure": {"cell": {"a": 7.465, "c": 8.46}, "sites": [["Er", "4d", 0, 0.5, 0.25], ["Er", "4e", 0, 0, 0.2962], ["Ni", "8i", 0.2277, 0, 0], ["B", "16l", 0.2239, 0.3884, 0], ["B", "16m", 0.2325, 0.2325, 0.1528]], "relaxed_in": "r²SCAN", "starting_structure": "a measured one from the Crystallography Open Database"}, "values": {"filled_shells": {"Er 5d": {"electrons_per_atom": 1.9, "centre_eV": -4.2, "lower_mark_eV": -9.8, "upper_mark_eV": -0.8}, "Ni 3d": {"electrons_per_atom": 8.7, "centre_eV": -2.83, "lower_mark_eV": -4.6, "upper_mark_eV": -1.4}, "B 2p": {"electrons_per_atom": 2.6, "centre_eV": -5.05, "lower_mark_eV": -10.4, "upper_mark_eV": -1.6}}, "states_at_the_fermi_level_per_eV_per_atom": 0.27, "mean_states_per_eV_per_atom_in_ranges_from_the_fermi_level": {"−1.5 to 0 eV": 0.25, "−0.3 to 0 eV": 0.19, "0 to 0.3 eV": 0.34, "0 to 1.5 eV": 0.22}, "shares_at_the_fermi_level_percent": {"Ni 3d": 37, "B 2p": 33, "Er 5d": 25, "the rest": 5}, "states_at_the_fermi_level_per_eV_per_atom_of_its_element": {"Er 5d": 0.4, "Ni 3d": 0.61, "B 2p": 0.13}}, "ground_state": {"method": "r²SCAN", "program": "our DFT code", "energy_above_hull_meV_per_atom": 0, "magnetic_order_without_4f_moments": "none"}, "notes_on_the_results": {"notes": ["Within 1.5 eV of the Fermi level the density of states, per eV and atom and averaged over about 0.1 eV, is highest (0.41) at −1.45 eV. Within 1.5 eV of the Fermi level it is lowest (0.12) at −0.45 eV.", "The remaining notes are on the crystal's structure and ground state.", "Learned potentials relaxed some other structures of this formula and put them higher, and DFT didn't calculate them, so one may still be lower."]}, "run_times": {"this_property": ["Our DFT code, r²SCAN single point with density of states (24 atoms, 7×7×7 k-mesh, 13×13×13 k-mesh for the density of states): 41 s on 16 vCPUs (AMD EPYC)."]}}